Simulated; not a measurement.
{"formula": "Ac3CrN5", "space_group": "I4/mcm", "property": "effective masses", "method": {"name": "r²SCAN without spin–orbit coupling or phonons, as the bare bands' conductivity masses, averaged over each edge's carriers at 300 K", "program": "The DFT code and BoltzTraP2 26.3.1", "known_error": "We have no test on the edges of a gap that may lie between d levels, whose masses depend strongly on the functional."}, "notes": ["A carrier's mass is the harmonic mean over directions.", "The distance to the next band is the least at one k-point, among the states within 0.1 eV of the edge.", "Spin–orbit coupling on its heavy atoms can change the masses markedly.", "Coordinates of k are in the reciprocal axes of the conventional cell.", "The remaining notes are on the crystal's structure and ground state.", "With spin–orbit coupling a gap in r²SCAN is usually too narrow, so it needn't be nearer the real one than the gap without."], "caution": "Some of these results are doubtful; see the notes after them.", "values": {"electron_mass_mₑ": 0.97, "electron_masses_by_direction_mₑ": {"in the ab plane": 0.69, "along c": 5.3}, "electron_density_of_states_mass_mₑ": 1.9, "effective_density_of_conduction_states_at_300_K_per_cm3": 6.6e+19, "conduction_bottom_at": "near k = (0, 0, 0.5)", "distance_to_the_next_conduction_band_eV": 0.37, "hole_mass_mₑ": 0.82, "hole_masses_by_direction_mₑ": {"in the ab plane": 0.56, "along c": 16}, "hole_density_of_states_mass_mₑ": 3.2, "effective_density_of_valence_states_at_300_K_per_cm3": 1.4e+20, "valence_top_at": "Γ", "distance_to_the_next_valence_band_eV": 0.0}, "structure": {"cell": {"a": 7.134, "c": 11.48}, "sites": [["Cr", "4b", 0, 0.5, 0.25], ["Ac", "4a", 0, 0, 0.25], ["Ac", "8h", 0.1757, 0.6757, 0], ["N", "4c", 0, 0, 0], ["N", "16l", 0.1369, 0.6369, 0.3411]], "relaxed_in": "r²SCAN", "starting_structure": "a calculated one from the Alexandria database"}, "ground_state": {"method": "r²SCAN", "program": "dft", "energy_above_hull_meV_per_atom": 0, "magnetic_order": "none"}, "notes_on_the_results": {"notes": ["Two bands meet at the valence top, to within 5 meV.", "HSE06 puts the conduction bottom at zone-boundary point k = (0, 0, 1), so the electrons' masses may differ from these.", "HSE06 puts the valence top at zone-boundary point k = (0, 0, 1), so the holes' masses may differ from these.", "The gap of these bands, 0.61 eV, is well under HSE06's with spin–orbit coupling, 1.01, but HSE06 can overstate the gaps of such compounds, so either may be the nearer.", "The remaining notes are on the crystal's structure and ground state.", "At its size, the gap in r²SCAN is typically 20 to 40% too narrow, by our tests, and can be under half the real one."]}, "run_times": {"this_property": ["r²SCAN single point with band energies, 2 runs (18 atoms, 75 k-points): 33 s (bands at 2 k-points) and 57 s (bands at 27 k-points) on 4 vCPUs (Intel Xeon).", "r²SCAN single point with band energies, 5 runs (18 atoms, 75 k-points): from 34 s (bands at 146 k-points) to 1.8 min (bands at 320 k-points) on 16 vCPUs (Intel Xeon), summing to 5.0 min.", "BoltzTraP2, band interpolation and Boltzmann transport (18 atoms, 5 bands, 652 irreducible k-points): 13 s on 4 vCPUs (AMD EPYC).", "Together these used 87 vCPU-minutes."]}}